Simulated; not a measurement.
{"formula": "Fe(SO4)2", "space_group": "C2/m", "property": "magnetic ground state among collinear orders", "method": {"name": "r²SCAN+U+rVV10 (U = 2.5 eV on Fe)", "program": "dft", "known_error": "On oxides and halides with a U in our tests, it told rightly whether a magnet has a net moment or is an antiferromagnet in 158 of 184, missed measured ordered moments by 0.3 μB on average, and gave an order to 10 of 11 that really have none. Its competing phases and elements may have used any of our builds. Put on one zero, their energies agreed within 0.13 meV per atom in nine of ten, but about one magnetic run in fifty ended in another state."}, "notes": ["The moments are spins alone, and a site's is that within a sphere whose radius is about 0.4 of its atom's shortest bond.", "A label such as O1 counts that element's sites, in the structure's order.", "In our tests on oxides, the gap in r²SCAN with a U missed measured ones by 0.5 eV on average, and was about as often too wide as too narrow."], "caution": "Some of these results are doubtful; see the notes after them.", "values": {"magnetic_order": "antiferromagnetic", "kind_of_order_is_decided_in_this_method": true, "net_moment_μB_per_formula_unit": 0.0, "site_moments_μB": {"Fe": [3.57, -3.57], "O1": [0.06, -0.06]}, "list_of_orders": [{"order": "the ground state's order (spins opposed in all of the Fe–Fe pairs at 4.61 Å and all at 5.66 Å)", "energy_meV_per_magnetic_atom": -12.8}, {"order": "spins opposed in all of the Fe–Fe pairs at 4.61 Å and half at 5.66 Å", "energy_meV_per_magnetic_atom": -12.3}, {"order": "spins opposed in all of the Fe–Fe pairs at 4.61 Å and none at 5.66 Å", "energy_meV_per_magnetic_atom": -11.8}, {"order": "spins opposed in none of the Fe–Fe pairs at 4.61 Å and all at 5.66 Å", "energy_meV_per_magnetic_atom": -0.8}, {"order": "parallel spins", "energy_meV_per_magnetic_atom": 0}]}, "structure": {"cell": {"a": 9.191, "b": 6.62, "c": 4.612, "beta": 96.75}, "sites": [["Fe", "2a", 0, 0, 0], ["S", "4i", 0.2014, 0, 0.6581], ["O", "4i", 0.1661, 0, 0.3399], ["O", "4i", 0.3541, 0, 0.7504], ["O", "8j", 0.118, 0.1727, 0.7894]], "relaxed_in": "r²SCAN+U+rVV10 (U = 2.5 eV on Fe)", "starting_structure": "a calculated one from the Alexandria database"}, "ground_state": {"method": "r²SCAN+U+rVV10", "program": "dft", "energy_above_hull_meV_per_atom": 153}, "notes_on_the_results": {"notes": ["By their coarse meshes of k-points, the list's energies can be several meV off.", "The crystal's relaxation moved far from the starting structure.", "Spins are opposed in all of the Fe–Fe pairs at 4.61 Å and in all at 5.66 Å.", "This is the lowest state found from 11 collinear starts. The list's distances and energies, per Fe, are from rougher runs with fewer k-points, on the structure relaxed from parallel spins. With the two compared states relaxed and with the full k-points, this state lies 12.9 meV per Fe below parallel spins. The list leaves out further states, from −0.4 up."]}}